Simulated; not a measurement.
{"formula": "Ba4NdMn3O12", "space_group": "R-3m", "property": "Bader charges", "method": {"name": "r²SCAN+U (U = 1.7 eV on Mn), with Bader's analysis of the density", "program": "our DFT code", "known_error": "In our tests on ten compounds of lanthanides with 4f in the core, our DFT code's charge on the lanthanide was 0.03 to 0.08 e higher than VASP's, and no other element's differed by more."}, "notes": ["A Bader charge is not an oxidation state: in a salt it's usually smaller, and in an alloy it also counts how the atoms share the space.", "Our own script averages the atoms' charges, and gives any maximum of the density on a bond between two like atoms of a non-metal or metalloid to those atoms.", "Electrons between the atoms, as in an electride, count as an atom's unless the density has a maximum there.", "The remaining notes are on the crystal's structure and ground state.", "Nd is calculated as trivalent, with its 4f electrons held in the core, so their moment and levels are left out. Its PAW file is pslibrary's, regenerated with an added f projector that was set by agreement with VASP.", "r²SCAN+U can choose the wrong magnetic order, or give one to a crystal that really has none."], "caution": "The crystal's structure or ground state is in some doubt; see the notes after the results.", "values": {"mean_charges_e": {"Ba": 1.61, "Nd": 2.17, "Mn": 1.97, "O": -1.21}, "mean_basin_volumes_Å3": {"Ba": 23.1, "Nd": 15.6, "Mn": 6.5, "O": 13.4}}, "structure": {"cell": {"a": 5.832, "c": 29.339}, "sites": [["Ba", "6c", 0, 0, 0.1309], ["Ba", "6c", 0, 0, 0.2769], ["Nd", "3a", 0, 0, 0], ["Mn", "3b", 0, 0, 0.5], ["Mn", "6c", 0, 0, 0.4127], ["O", "18h", 0.1458, 0.8542, 0.4592], ["O", "18h", 0.1545, 0.8455, 0.6184]], "relaxed_in": "r²SCAN+U (U = 1.7 eV on Mn)", "starting_structure": "a calculated one from the Materials Project"}, "ground_state": {"method": "r²SCAN+U", "program": "our DFT code", "energy_above_hull_meV_per_atom": 39, "magnetic_order_without_4f_moments": "ferromagnetic", "kind_of_order_is_decided_in_this_method": false}, "notes_on_the_results": {"notes": ["The remaining notes are on the crystal's structure and ground state.", "The magnetic order is undecided, since the lowest states are too close to rank with confidence.", "The ground state's Fermi level lies about 0.1 eV below a gap of about 2.7 eV, with 1 hole between them for every 20 atoms. A functional without exact exchange, or a high symmetry, can spread out a carrier that the real crystal traps.", "The crystal comes out as a metal with its U, which suits insulators: a U favours moments, and an order of charges or orbitals that would open a gap can be missed."]}, "run_times": {"this_property": ["Our DFT code, r²SCAN+U single point with Bader charges (20 atoms, 392 k-points, spin-polarised): 47 s on 16 vCPUs (AMD EPYC)."]}}